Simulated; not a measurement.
{"material": "amorphous Ga₀.₈Mg₀.₂O₁.₀₂N₀.₂₅ on 4H-SiC", "family": "amorphous insulators on GaN and silicon carbide", "design": {"channel": "4H-SiC", "host": "Ga", "guest": "Mg", "share": 0.2, "nitrogen": 0.2}, "what": "one periodic stack of amorphous Ga₀.₈Mg₀.₂O₁.₀₂N₀.₂₅ and 4H-SiC(0001), with two interfaces", "formula": "Ga44Mg11C120H24N16O65Si120", "method": "Quenched from the melt with the learned potential PET-MAD, and partly relaxed in r²SCAN with the channel's inner planes held. The barriers use this stack's line-up, HSE06 edges for the channel, and dielectric-dependent PBE0 edges for the vibrating glass. The channel is two mirrored halves, whose backs are capped with hydrogen and face each other across a gap.", "check_against_measurements": {"summary": "Barriers for holes were compared with 18 photoemission values from three groups, mostly of simple oxides on GaN. A change of insulator within one group's values was 0.63 eV off, against 1.03 eV for predicting no change, but among the metal oxides alone it was hardly better than predicting no change. Barriers for electrons failed the same check (1.6 eV off, no better than no change), and oxynitrides, the interface's own dipole and the other properties are unchecked.", "properties": {"barrier for holes": {"bar": "missed, with an error in a change of 0.63 eV, where 0.5 was allowed and predicting no change gives 1.03", "least_change_taken_as_resolved": "0.65 eV"}}, "failed": {"barrier for electrons": "an error in a change of 1.63 eV, against a bar of 0.50 and 1.60 for predicting no change"}}, "known_limit": "Against 12 measured cases on GaN and SiC, ten of this method's conduction edges were within about 0.8 eV, as often high as low. MgO's was about 3 eV too low, and that of an oxide of Al and Ti 1.5 eV too high. So a change in the barrier for electrons between insulators was no better than predicting none.", "caveats": ["By our own rule, a cell is partly crystallised if its cations' strongest Bragg peak is over half a perfect crystal's. Glassy ones have 0.15 to 0.4 of it, and some lie between.", "The hybrid's gaps of these glasses can miss those of real films by about 2 eV either way. Silica's is 9.9 eV against a measured 8.9 (Afanas'ev and Stesmans, 2000), and MgO's barriers on GaN are 2.3 eV for holes and 0.1 for electrons, against a measured 1.2 and 2.8 (Supardan and colleagues, 2019)."], "quench_ps": 13.8, "partly_crystallised": false, "strongest_bragg_peak_of_the_cations": 0.344, "barriers_ev": {"electrons": -0.614, "holes": 1.461}, "r2scan_gap_at_one_k_point_ev": 1.091, "largest_force_left_ev_angstrom": 0.088, "structure_from_learned_potential": {"lattice_angstrom": [[9.228, 5.328, 0.0], [-9.228, 5.328, 0.0], [0.0, 0.0, 46.766]], "sites_fractional": [["Si", 0.0045, 0.5019, 0.5869], ["Si", 0.1693, 0.8401, 0.5863], ["Si", 0.0085, 0.0045, 0.5845], ["Si", 0.1741, 0.3408, 0.5871], ["Si", 0.3401, 0.672, 0.5863], ["Si", 0.3378, 0.1724, 0.5861], ["Si", 0.5072, 0.5067, 0.5871], ["Si", 0.6686, 0.8339, 0.5847], ["Si", 0.4987, 0.0016, 0.5873], ["Si", 0.673, 0.3387, 0.5877], ["Si", 0.8409, 0.67, 0.5872], ["Si", 0.8369, 0.1706, 0.585], ["C", 0.1713, 0.6719, 0.5738], ["C", 0.3349, 0.0043, 0.5726], ["C", 0.1716, 0.1726, 0.5724], ["C", 0.34, 0.5056, 0.5728], ["C", 0.504, 0.8376, 0.5725], ["C", 0.5053, 0.3383, 0.5737], ["C", 0.6731, 0.6696, 0.5729], ["C", 0.8376, 0.0022, 0.5728], ["C", 0.6679, 0.1689, 0.5735], ["C", 0.8384, 0.5034, 0.5729], ["C", 0.0031, 0.836, 0.5723], ["C", 0.0049, 0.3364, 0.5727], ["Si", 0.1673, 0.6675, 0.5327], ["Si", 0.3334, 0.0006, 0.5323], ["Si", 0.1676, 0.168, 0.5321], ["Si", 0.3345, 0.5009, 0.5324], ["Si", 0.5003, 0.8339, 0.5322], ["Si", 0.5011, 0.3343, 0.5328], ["Si", 0.6676, 0.6666, 0.5323], ["Si", 0.834, 0.0003, 0.532], ["Si", 0.6665, 0.1673, 0.5327], ["Si", 0.8341, 0.5004, 0.5326], ["Si", 0.0003, 0.8332, 0.532], ["Si", 0.0009, 0.3341, 0.5324], ["C", 0.1667, 0.5, 0.5188], ["C", 0.3333, 0.8333, 0.5188], ["C", 0.1667, 1.0, 0.5188], ["C", 0.3333, 0.3333, 0.5188], ["C", 0.5, 0.6667, 0.5188], ["C", 0.5, 0.1667, 0.5188], ["C", 0.6667, 0.5, 0.5188], ["C", 0.8333, 0.8333, 0.5188], ["C", 0.6667, 1.0, 0.5188], ["C", 0.8333, 0.3333, 0.5188], ["C", 0.0, 0.6667, 0.5188], ["C", 0.0, 0.1667, 0.5188], ["Si", 0.1667, 0.5, 0.4783], ["Si", 0.3333, 0.8333, 0.4783], ["Si", 0.1667, 1.0, 0.4783], ["Si", 0.3333, 0.3333, 0.4783], ["Si", 0.5, 0.6667, 0.4783], ["Si", 0.5, 0.1667, 0.4783], ["Si", 0.6667, 0.5, 0.4783], ["Si", 0.8333, 0.8333, 0.4783], ["Si", 0.6667, 1.0, 0.4783], ["Si", 0.8333, 0.3333, 0.4783], ["Si", 0.0, 0.6667, 0.4783], ["Si", 0.0, 0.1667, 0.4783], ["C", 0.1667, 0.6667, 0.4648], ["C", 0.3333, 0.0, 0.4648], ["C", 0.1667, 0.1667, 0.4648], ["C", 0.3333, 0.5, 0.4648], ["C", 0.5, 0.8333, 0.4648], ["C", 0.5, 0.3333, 0.4648], ["C", 0.6667, 0.6667, 0.4648], ["C", 0.8333, 0.0, 0.4648], ["C", 0.6667, 0.1667, 0.4648], ["C", 0.8333, 0.5, 0.4648], ["C", 0.0, 0.8333, 0.4648], ["C", 0.0, 0.3333, 0.4648], ["Si", 0.1667, 0.6667, 0.4245], ["Si", 0.3333, 0.0, 0.4245], ["Si", 0.1667, 0.1667, 0.4245], ["Si", 0.3333, 0.5, 0.4245], ["Si", 0.5, 0.8333, 0.4245], ["Si", 0.5, 0.3333, 0.4245], ["Si", 0.6667, 0.6667, 0.4245], ["Si", 0.8333, 0.0, 0.4245], ["Si", 0.6667, 0.1667, 0.4245], ["Si", 0.8333, 0.5, 0.4245], ["Si", 0.0, 0.8333, 0.4245], ["Si", 0.0, 0.3333, 0.4245], ["C", 1.0, 0.5, 0.4111], ["C", 0.1667, 0.8333, 0.4111], ["C", 0.0, 0.0, 0.4111], ["C", 0.1667, 0.3333, 0.4111], ["C", 0.3333, 0.6667, 0.4111], ["C", 0.3333, 0.1667, 0.4111], ["C", 0.5, 0.5, 0.4111], ["C", 0.6667, 0.8333, 0.4111], ["C", 0.5, 1.0, 0.4111], ["C", 0.6667, 0.3333, 0.4111], ["C", 0.8333, 0.6667, 0.4111], ["C", 0.8333, 0.1667, 0.4111], ["Si", 1.0, 0.5, 0.3706], ["Si", 0.1667, 0.8333, 0.3706], ["Si", 0.0, 0.0, 0.3706], ["Si", 0.1667, 0.3333, 0.3706], ["Si", 0.3333, 0.6667, 0.3706], ["Si", 0.3333, 0.1667, 0.3706], ["Si", 0.5, 0.5, 0.3706], ["Si", 0.6667, 0.8333, 0.3706], ["Si", 0.5, 1.0, 0.3706], ["Si", 0.6667, 0.3333, 0.3706], ["Si", 0.8333, 0.6667, 0.3706], ["Si", 0.8333, 0.1667, 0.3706], ["C", 0.1667, 0.6667, 0.3571], ["C", 0.3333, 0.0, 0.3571], ["C", 0.1667, 0.1667, 0.3571], ["C", 0.3333, 0.5, 0.3571], ["C", 0.5, 0.8333, 0.3571], ["C", 0.5, 0.3333, 0.3571], ["C", 0.6667, 0.6667, 0.3571], ["C", 0.8333, 0.0, 0.3571], ["C", 0.6667, 0.1667, 0.3571], ["C", 0.8333, 0.5, 0.3571], ["C", 0.0, 0.8333, 0.3571], ["C", 0.0, 0.3333, 0.3571], ["H", 0.1667, 0.6667, 0.3343], ["H", 0.3333, 0.0, 0.3343], ["H", 0.1667, 0.1667, 0.3343], ["H", 0.3333, 0.5, 0.3343], ["H", 0.5, 0.8333, 0.3343], ["H", 0.5, 0.3333, 0.3343], ["H", 0.6667, 0.6667, 0.3343], ["H", 0.8333, 0.0, 0.3343], ["H", 0.6667, 0.1667, 0.3343], ["H", 0.8333, 0.5, 0.3343], ["H", 0.0, 0.8333, 0.3343], ["H", 0.0, 0.3333, 0.3343], ["Si", 0.0007, 0.5003, 0.0016], ["Si", 0.1646, 0.8309, 0.9991], ["Si", 0.0022, 0.0024, 0.999], ["Si", 0.1634, 0.3298, 0.0012], ["Si", 0.3297, 0.6647, 0.0011], ["Si", 0.3303, 0.1651, 0.9998], ["Si", 0.497, 0.5008, 0.0002], ["Si", 0.6625, 0.8348, 0.9988], ["Si", 0.4953, 0.9991, 0.0002], ["Si", 0.6632, 0.3364, 0.9985], ["Si", 0.8299, 0.6679, 0.9986], ["Si", 0.8297, 0.1689, 0.9996], ["C", 0.1659, 0.6675, 0.0138], ["C", 0.3295, 0.9976, 0.0134], ["C", 0.1655, 0.166, 0.014], ["C", 0.3298, 0.4991, 0.0136], ["C", 0.4965, 0.8327, 0.0133], ["C", 0.4971, 0.3336, 0.013], ["C", 0.6644, 0.6692, 0.013], ["C", 0.8322, 0.0006, 0.0119], ["C", 0.6621, 0.1673, 0.0129], ["C", 0.8323, 0.5008, 0.0131], ["C", 0.9996, 0.8341, 0.0123], ["C", 0.9977, 0.3324, 0.0141], ["Si", 0.1666, 0.6673, 0.0542], ["Si", 0.3326, 0.9994, 0.0537], ["Si", 0.1665, 0.1663, 0.054], ["Si", 0.3329, 0.4999, 0.0541], ["Si", 0.4996, 0.8332, 0.0539], ["Si", 0.4999, 0.3333, 0.0535], ["Si", 0.6667, 0.6675, 0.0534], ["Si", 0.8332, 0.9998, 0.0532], ["Si", 0.6658, 0.1671, 0.0535], ["Si", 0.8328, 0.5, 0.0535], ["Si", 0.0, 0.8335, 0.0532], ["Si", 0.9992, 0.3328, 0.0542], ["C", 0.1667, 0.5, 0.0672], ["C", 0.3333, 0.8333, 0.0672], ["C", 0.1667, 1.0, 0.0672], ["C", 0.3333, 0.3333, 0.0672], ["C", 0.5, 0.6667, 0.0672], ["C", 0.5, 0.1667, 0.0672], ["C", 0.6667, 0.5, 0.0672], ["C", 0.8333, 0.8333, 0.0672], ["C", 0.6667, 1.0, 0.0672], ["C", 0.8333, 0.3333, 0.0672], ["C", 0.0, 0.6667, 0.0672], ["C", 0.0, 0.1667, 0.0672], ["Si", 0.1667, 0.5, 0.1077], ["Si", 0.3333, 0.8333, 0.1077], ["Si", 0.1667, 1.0, 0.1077], ["Si", 0.3333, 0.3333, 0.1077], ["Si", 0.5, 0.6667, 0.1077], ["Si", 0.5, 0.1667, 0.1077], ["Si", 0.6667, 0.5, 0.1077], ["Si", 0.8333, 0.8333, 0.1077], ["Si", 0.6667, 1.0, 0.1077], ["Si", 0.8333, 0.3333, 0.1077], ["Si", 0.0, 0.6667, 0.1077], ["Si", 0.0, 0.1667, 0.1077], ["C", 0.1667, 0.6667, 0.1212], ["C", 0.3333, 0.0, 0.1212], ["C", 0.1667, 0.1667, 0.1212], ["C", 0.3333, 0.5, 0.1212], ["C", 0.5, 0.8333, 0.1212], ["C", 0.5, 0.3333, 0.1212], ["C", 0.6667, 0.6667, 0.1212], ["C", 0.8333, 0.0, 0.1212], ["C", 0.6667, 0.1667, 0.1212], ["C", 0.8333, 0.5, 0.1212], ["C", 0.0, 0.8333, 0.1212], ["C", 0.0, 0.3333, 0.1212], ["Si", 0.1667, 0.6667, 0.1615], ["Si", 0.3333, 0.0, 0.1615], ["Si", 0.1667, 0.1667, 0.1615], ["Si", 0.3333, 0.5, 0.1615], ["Si", 0.5, 0.8333, 0.1615], ["Si", 0.5, 0.3333, 0.1615], ["Si", 0.6667, 0.6667, 0.1615], ["Si", 0.8333, 0.0, 0.1615], ["Si", 0.6667, 0.1667, 0.1615], ["Si", 0.8333, 0.5, 0.1615], ["Si", 0.0, 0.8333, 0.1615], ["Si", 0.0, 0.3333, 0.1615], ["C", 1.0, 0.5, 0.1749], ["C", 0.1667, 0.8333, 0.1749], ["C", 0.0, 0.0, 0.1749], ["C", 0.1667, 0.3333, 0.1749], ["C", 0.3333, 0.6667, 0.1749], ["C", 0.3333, 0.1667, 0.1749], ["C", 0.5, 0.5, 0.1749], ["C", 0.6667, 0.8333, 0.1749], ["C", 0.5, 1.0, 0.1749], ["C", 0.6667, 0.3333, 0.1749], ["C", 0.8333, 0.6667, 0.1749], ["C", 0.8333, 0.1667, 0.1749], ["Si", 1.0, 0.5, 0.2154], ["Si", 0.1667, 0.8333, 0.2154], ["Si", 0.0, 0.0, 0.2154], ["Si", 0.1667, 0.3333, 0.2154], ["Si", 0.3333, 0.6667, 0.2154], ["Si", 0.3333, 0.1667, 0.2154], ["Si", 0.5, 0.5, 0.2154], ["Si", 0.6667, 0.8333, 0.2154], ["Si", 0.5, 1.0, 0.2154], ["Si", 0.6667, 0.3333, 0.2154], ["Si", 0.8333, 0.6667, 0.2154], ["Si", 0.8333, 0.1667, 0.2154], ["C", 0.1667, 0.6667, 0.2288], ["C", 0.3333, 0.0, 0.2288], ["C", 0.1667, 0.1667, 0.2288], ["C", 0.3333, 0.5, 0.2288], ["C", 0.5, 0.8333, 0.2288], ["C", 0.5, 0.3333, 0.2288], ["C", 0.6667, 0.6667, 0.2288], ["C", 0.8333, 0.0, 0.2288], ["C", 0.6667, 0.1667, 0.2288], ["C", 0.8333, 0.5, 0.2288], ["C", 0.0, 0.8333, 0.2288], ["C", 0.0, 0.3333, 0.2288], ["H", 0.1667, 0.6667, 0.2517], ["H", 0.3333, 0.0, 0.2517], ["H", 0.1667, 0.1667, 0.2517], ["H", 0.3333, 0.5, 0.2517], ["H", 0.5, 0.8333, 0.2517], ["H", 0.5, 0.3333, 0.2517], ["H", 0.6667, 0.6667, 0.2517], ["H", 0.8333, 0.0, 0.2517], ["H", 0.6667, 0.1667, 0.2517], ["H", 0.8333, 0.5, 0.2517], ["H", 0.0, 0.8333, 0.2517], ["H", 0.0, 0.3333, 0.2517], ["O", 0.9814, 0.2135, 0.7188], ["Mg", 0.4968, 0.6671, 0.9401], ["O", 0.9871, 0.7879, 0.6862], ["Ga", 0.8776, 0.6654, 0.7783], ["Ga", 0.5842, 0.3045, 0.7443], ["O", 0.6421, 0.8407, 0.9635], ["O", 0.6462, 0.2932, 0.7804], ["O", 0.2941, 0.9834, 0.6702], ["O", 0.6806, 0.1287, 0.824], ["N", 0.1649, 0.8224, 0.9607], ["Mg", 0.9868, 0.1613, 0.9411], ["Ga", 0.0032, 0.6547, 0.6452], ["O", 0.8521, 0.6716, 0.6225], ["O", 0.9652, 0.5896, 0.8245], ["Ga", 0.4793, 0.9696, 0.7317], ["Ga", 0.1889, 0.0309, 0.6437], ["Ga", 0.8108, 0.8105, 0.9197], ["N", 0.7402, 0.2241, 0.676], ["Ga", 0.8349, 0.0605, 0.7373], ["O", 0.3061, 0.837, 0.8249], ["O", 0.1579, 0.3224, 0.966], ["O", 0.1875, 0.1662, 0.6718], ["O", 0.2996, 0.0499, 0.9145], ["O", 0.838, 0.1621, 0.6205], ["Ga", 0.666, 0.1309, 0.7856], ["Ga", 0.476, 0.4896, 0.8918], ["Ga", 0.3156, 0.4203, 0.8356], ["N", 0.1275, 0.5878, 0.8694], ["O", 0.1595, 0.8516, 0.622], ["O", 0.1225, 0.3753, 0.8213], ["Ga", 0.2581, 0.6206, 0.7311], ["Ga", 0.0351, 0.9369, 0.7523], ["Mg", 0.3336, 0.1829, 0.7056], ["O", 0.1936, 0.3579, 0.6216], ["Ga", 0.4735, 0.5242, 0.6987], ["Ga", 0.1792, 0.4723, 0.9437], ["O", 0.1235, 0.9112, 0.8455], ["Ga", 0.6511, 0.5084, 0.9438], ["O", 0.521, 0.5191, 0.6223], ["O", 0.1855, 0.0033, 0.7264], ["O", 0.042, 0.355, 0.6689], ["Ga", 0.8381, 0.8375, 0.692], ["Mg", 0.3521, 0.3502, 0.6466], ["O", 0.4777, 0.9915, 0.6213], ["Ga", 0.5216, 0.7024, 0.6485], ["O", 0.7454, 0.4138, 0.7228], ["O", 0.9363, 0.0712, 0.8316], ["Ga", 0.1815, 0.5106, 0.6465], ["N", 0.0088, 0.497, 0.6236], ["O", 0.9983, 0.8392, 0.9175], ["O", 0.3241, 0.1498, 0.9653], ["O", 0.3191, 0.3091, 0.8678], ["O", 0.4094, 0.297, 0.7452], ["O", 0.0684, 0.5441, 0.7203], ["O", 0.8263, 0.9904, 0.9194], ["Ga", 0.655, 0.2461, 0.8515], ["O", 0.5026, 0.3425, 0.9097], ["Mg", 0.4909, 0.1807, 0.9386], ["N", 0.415, 0.5839, 0.73], ["Ga", 0.3524, 0.8614, 0.6486], ["Ga", 0.3983, 0.8041, 0.794], ["O", 0.3292, 0.1783, 0.6212], ["Ga", 0.2962, 0.2341, 0.7775], ["N", 0.3927, 0.4092, 0.8], ["Ga", 0.5491, 0.3689, 0.8045], ["O", 0.6282, 0.395, 0.8414], ["O", 0.3517, 0.6792, 0.6217], ["N", 0.6633, 0.3446, 0.9614], ["Ga", 0.5132, 0.9771, 0.8875], ["O", 0.3628, 0.5354, 0.6654], ["Ga", 0.8428, 0.3372, 0.6436], ["N", 0.828, 0.1779, 0.9631], ["O", 0.0149, 0.5013, 0.9659], ["O", 0.4955, 0.5094, 0.9655], ["O", 0.2863, 0.6488, 0.7724], ["O", 0.7808, 0.7652, 0.8454], ["Mg", 0.9199, 0.5998, 0.7114], ["O", 0.3085, 0.819, 0.7198], ["Ga", 0.6886, 0.0166, 0.9413], ["O", 0.9688, 0.7274, 0.7456], ["O", 0.6871, 0.3504, 0.6225], ["Mg", 0.0063, 0.1956, 0.7966], ["Ga", 0.8439, 0.9993, 0.6343], ["Ga", 0.3736, 0.1891, 0.8859], ["Ga", 0.3285, 0.0217, 0.8322], ["Ga", 0.3321, 0.8331, 0.9433], ["N", 0.4632, 0.0992, 0.864], ["N", 0.64, 0.6334, 0.9144], ["O", 0.5391, 0.7609, 0.8055], ["O", 0.4972, 0.9746, 0.7717], ["O", 0.7059, 0.5635, 0.7945], ["N", 0.8224, 0.6665, 0.9625], ["Ga", 0.9782, 0.6832, 0.9414], ["Ga", 0.1594, 0.9889, 0.9424], ["O", 0.6237, 0.11, 0.916], ["O", 0.1029, 0.121, 0.7725], ["N", 0.4057, 0.8064, 0.9092], ["N", 0.8505, 0.0054, 0.6736], ["O", 0.5046, 0.1448, 0.7186], ["Ga", 0.1816, 0.8663, 0.701], ["Ga", 0.5976, 0.7601, 0.8428], ["O", 0.8311, 0.1372, 0.7727], ["O", 0.0123, 0.0062, 0.6206], ["O", 0.6539, 0.9885, 0.7202], ["O", 0.6629, 0.6853, 0.6756], ["Ga", 0.9688, 0.4371, 0.8925], ["Ga", 0.8357, 0.3502, 0.9477], ["Ga", 0.802, 0.0998, 0.8503], ["O", 0.6422, 0.9333, 0.8647], ["O", 0.4868, 0.9896, 0.9643], ["Ga", 0.016, 0.4458, 0.8376], ["O", 0.5132, 0.8595, 0.6669], ["O", 0.0219, 0.0189, 0.9637], ["O", 0.1837, 0.6934, 0.6631], ["Ga", 0.6368, 0.3118, 0.6884], ["O", 0.3758, 0.1498, 0.8036], ["O", 0.8874, 0.5056, 0.9188], ["Ga", 0.0304, 0.1851, 0.682], ["Ga", 0.9547, 0.909, 0.8294], ["Mg", 0.9351, 0.3591, 0.7039], ["O", 0.6751, 0.8362, 0.6206], ["Mg", 0.4398, 0.585, 0.7732], ["Ga", 0.1267, 0.7346, 0.8446], ["Mg", 0.7795, 0.5887, 0.8347], ["O", 0.3226, 0.5183, 0.9156], ["O", 0.969, 0.8536, 0.7925], ["O", 0.8662, 0.9057, 0.7315], ["N", 0.8552, 0.3012, 0.8624], ["Ga", 0.3158, 0.6386, 0.8852], ["Mg", 0.683, 0.5258, 0.6481], ["N", 0.4349, 0.5935, 0.8603], ["Ga", 0.6766, 0.0273, 0.6802], ["N", 0.5007, 0.3722, 0.6811], ["O", 0.8511, 0.5128, 0.6694], ["O", 0.3212, 0.6583, 0.9644], ["O", 0.022, 0.3488, 0.9201]]}, "structure_after_r2scan": {"lattice_angstrom": [[9.228, 5.328, 0.0], [-9.228, 5.328, 0.0], [0.0, 0.0, 46.766]], "sites_fractional": [["Si", 0.0029, 0.5004, 0.5871], ["Si", 0.1679, 0.8382, 0.5858], ["Si", 0.0061, 0.0019, 0.5844], ["Si", 0.1716, 0.3373, 0.5864], ["Si", 0.3369, 0.6699, 0.5862], ["Si", 0.3356, 0.1696, 0.5858], ["Si", 0.5046, 0.5041, 0.5867], ["Si", 0.6658, 0.831, 0.5846], ["Si", 0.4976, 0.0, 0.5868], ["Si", 0.6708, 0.336, 0.5873], ["Si", 0.8384, 0.6675, 0.587], ["Si", 0.835, 0.1684, 0.5848], ["C", 0.1692, 0.6698, 0.5737], ["C", 0.3339, 0.0026, 0.5723], ["C", 0.1694, 0.1699, 0.5722], ["C", 0.3376, 0.5038, 0.5727], ["C", 0.5017, 0.8351, 0.5725], ["C", 0.5033, 0.336, 0.5736], ["C", 0.6709, 0.6675, 0.5728], ["C", 0.8354, 1.0, 0.5728], ["C", 0.6668, 0.1672, 0.5733], ["C", 0.8369, 0.5014, 0.5729], ["C", 0.0013, 0.834, 0.5722], ["C", 0.003, 0.3347, 0.5727], ["Si", 0.1669, 0.6671, 0.5327], ["Si", 0.3333, 0.0004, 0.5322], ["Si", 0.1672, 0.1674, 0.5321], ["Si", 0.3342, 0.5008, 0.5324], ["Si", 0.4999, 0.8334, 0.5322], ["Si", 0.5007, 0.3338, 0.5327], ["Si", 0.6673, 0.6662, 0.5323], ["Si", 0.8336, 0.9998, 0.532], ["Si", 0.6662, 0.1669, 0.5326], ["Si", 0.834, 0.5002, 0.5326], ["Si", 0.0, 0.8329, 0.532], ["Si", 0.0006, 0.3339, 0.5324], ["C", 0.1667, 0.5, 0.5188], ["C", 0.3333, 0.8333, 0.5188], ["C", 0.1667, 1.0, 0.5188], ["C", 0.3333, 0.3333, 0.5188], ["C", 0.5, 0.6667, 0.5188], ["C", 0.5, 0.1667, 0.5188], ["C", 0.6667, 0.5, 0.5188], ["C", 0.8333, 0.8333, 0.5188], ["C", 0.6667, 1.0, 0.5188], ["C", 0.8333, 0.3333, 0.5188], ["C", 0.0, 0.6667, 0.5188], ["C", 0.0, 0.1667, 0.5188], ["Si", 0.1667, 0.5, 0.4783], ["Si", 0.3333, 0.8333, 0.4783], ["Si", 0.1667, 1.0, 0.4783], ["Si", 0.3333, 0.3333, 0.4783], ["Si", 0.5, 0.6667, 0.4783], ["Si", 0.5, 0.1667, 0.4783], ["Si", 0.6667, 0.5, 0.4783], ["Si", 0.8333, 0.8333, 0.4783], ["Si", 0.6667, 1.0, 0.4783], ["Si", 0.8333, 0.3333, 0.4783], ["Si", 0.0, 0.6667, 0.4783], ["Si", 0.0, 0.1667, 0.4783], ["C", 0.1667, 0.6667, 0.4648], ["C", 0.3333, 0.0, 0.4648], ["C", 0.1667, 0.1667, 0.4648], ["C", 0.3333, 0.5, 0.4648], ["C", 0.5, 0.8333, 0.4648], ["C", 0.5, 0.3333, 0.4648], ["C", 0.6667, 0.6667, 0.4648], ["C", 0.8333, 0.0, 0.4648], ["C", 0.6667, 0.1667, 0.4648], ["C", 0.8333, 0.5, 0.4648], ["C", 0.0, 0.8333, 0.4648], ["C", 0.0, 0.3333, 0.4648], ["Si", 0.1667, 0.6667, 0.4245], ["Si", 0.3333, 0.0, 0.4245], ["Si", 0.1667, 0.1667, 0.4245], ["Si", 0.3333, 0.5, 0.4245], ["Si", 0.5, 0.8333, 0.4245], ["Si", 0.5, 0.3333, 0.4245], ["Si", 0.6667, 0.6667, 0.4245], ["Si", 0.8333, 0.0, 0.4245], ["Si", 0.6667, 0.1667, 0.4245], ["Si", 0.8333, 0.5, 0.4245], ["Si", 0.0, 0.8333, 0.4245], ["Si", 0.0, 0.3333, 0.4245], ["C", 1.0, 0.5, 0.4111], ["C", 0.1667, 0.8333, 0.4111], ["C", 0.0, 0.0, 0.4111], ["C", 0.1667, 0.3333, 0.4111], ["C", 0.3333, 0.6667, 0.4111], ["C", 0.3333, 0.1667, 0.4111], ["C", 0.5, 0.5, 0.4111], ["C", 0.6667, 0.8333, 0.4111], ["C", 0.5, 1.0, 0.4111], ["C", 0.6667, 0.3333, 0.4111], ["C", 0.8333, 0.6667, 0.4111], ["C", 0.8333, 0.1667, 0.4111], ["Si", 1.0, 0.5, 0.3706], ["Si", 0.1667, 0.8333, 0.3706], ["Si", 0.0, 0.0, 0.3706], ["Si", 0.1667, 0.3333, 0.3706], ["Si", 0.3333, 0.6667, 0.3706], ["Si", 0.3333, 0.1667, 0.3706], ["Si", 0.5, 0.5, 0.3706], ["Si", 0.6667, 0.8333, 0.3706], ["Si", 0.5, 1.0, 0.3706], ["Si", 0.6667, 0.3333, 0.3706], ["Si", 0.8333, 0.6667, 0.3706], ["Si", 0.8333, 0.1667, 0.3706], ["C", 0.1667, 0.6667, 0.3571], ["C", 0.3333, 0.0, 0.3571], ["C", 0.1667, 0.1667, 0.3571], ["C", 0.3333, 0.5, 0.3571], ["C", 0.5, 0.8333, 0.3571], ["C", 0.5, 0.3333, 0.3571], ["C", 0.6667, 0.6667, 0.3571], ["C", 0.8333, 0.0, 0.3571], ["C", 0.6667, 0.1667, 0.3571], ["C", 0.8333, 0.5, 0.3571], ["C", 0.0, 0.8333, 0.3571], ["C", 0.0, 0.3333, 0.3571], ["H", 0.1667, 0.6667, 0.3343], ["H", 0.3333, 0.0, 0.3343], ["H", 0.1667, 0.1667, 0.3343], ["H", 0.3333, 0.5, 0.3343], ["H", 0.5, 0.8333, 0.3343], ["H", 0.5, 0.3333, 0.3343], ["H", 0.6667, 0.6667, 0.3343], ["H", 0.8333, 0.0, 0.3343], ["H", 0.6667, 0.1667, 0.3343], ["H", 0.8333, 0.5, 0.3343], ["H", 0.0, 0.8333, 0.3343], ["H", 0.0, 0.3333, 0.3343], ["Si", 0.0002, 0.4979, 0.0017], ["Si", 0.1645, 0.8283, 0.9993], ["Si", 0.0021, 0.0001, 0.9992], ["Si", 0.1626, 0.3269, 0.0014], ["Si", 0.3287, 0.6615, 0.0012], ["Si", 0.3299, 0.1628, 0.9996], ["Si", 0.4958, 0.4979, 0.0007], ["Si", 0.6613, 0.8317, 0.9989], ["Si", 0.4942, 0.9957, 1.0], ["Si", 0.6618, 0.3328, 0.9984], ["Si", 0.8307, 0.6673, 0.999], ["Si", 0.8285, 0.1657, 0.9995], ["C", 0.1652, 0.6648, 0.0139], ["C", 0.3295, 0.9958, 0.0133], ["C", 0.1653, 0.1637, 0.014], ["C", 0.3291, 0.4965, 0.0137], ["C", 0.4958, 0.8302, 0.0133], ["C", 0.4966, 0.3312, 0.013], ["C", 0.664, 0.6668, 0.0131], ["C", 0.8316, 0.998, 0.0118], ["C", 0.6611, 0.1645, 0.0127], ["C", 0.8315, 0.4987, 0.0128], ["C", 0.9996, 0.8324, 0.0125], ["C", 0.9968, 0.33, 0.0141], ["Si", 0.1665, 0.6668, 0.0542], ["Si", 0.3325, 0.9991, 0.0537], ["Si", 0.1665, 0.1659, 0.054], ["Si", 0.3327, 0.4994, 0.0541], ["Si", 0.4993, 0.8327, 0.0538], ["Si", 0.4996, 0.3327, 0.0535], ["Si", 0.6666, 0.6672, 0.0535], ["Si", 0.8331, 0.9994, 0.0531], ["Si", 0.6654, 0.1665, 0.0534], ["Si", 0.8326, 0.4995, 0.0535], ["Si", 0.0002, 0.8333, 0.0534], ["Si", 0.999, 0.3323, 0.0541], ["C", 0.1667, 0.5, 0.0672], ["C", 0.3333, 0.8333, 0.0672], ["C", 0.1667, 1.0, 0.0672], ["C", 0.3333, 0.3333, 0.0672], ["C", 0.5, 0.6667, 0.0672], ["C", 0.5, 0.1667, 0.0672], ["C", 0.6667, 0.5, 0.0672], ["C", 0.8333, 0.8333, 0.0672], ["C", 0.6667, 1.0, 0.0672], ["C", 0.8333, 0.3333, 0.0672], ["C", 0.0, 0.6667, 0.0672], ["C", 0.0, 0.1667, 0.0672], ["Si", 0.1667, 0.5, 0.1077], ["Si", 0.3333, 0.8333, 0.1077], ["Si", 0.1667, 1.0, 0.1077], ["Si", 0.3333, 0.3333, 0.1077], ["Si", 0.5, 0.6667, 0.1077], ["Si", 0.5, 0.1667, 0.1077], ["Si", 0.6667, 0.5, 0.1077], ["Si", 0.8333, 0.8333, 0.1077], ["Si", 0.6667, 1.0, 0.1077], ["Si", 0.8333, 0.3333, 0.1077], ["Si", 0.0, 0.6667, 0.1077], ["Si", 0.0, 0.1667, 0.1077], ["C", 0.1667, 0.6667, 0.1212], ["C", 0.3333, 0.0, 0.1212], ["C", 0.1667, 0.1667, 0.1212], ["C", 0.3333, 0.5, 0.1212], ["C", 0.5, 0.8333, 0.1212], ["C", 0.5, 0.3333, 0.1212], ["C", 0.6667, 0.6667, 0.1212], ["C", 0.8333, 0.0, 0.1212], ["C", 0.6667, 0.1667, 0.1212], ["C", 0.8333, 0.5, 0.1212], ["C", 0.0, 0.8333, 0.1212], ["C", 0.0, 0.3333, 0.1212], ["Si", 0.1667, 0.6667, 0.1615], ["Si", 0.3333, 0.0, 0.1615], ["Si", 0.1667, 0.1667, 0.1615], ["Si", 0.3333, 0.5, 0.1615], ["Si", 0.5, 0.8333, 0.1615], ["Si", 0.5, 0.3333, 0.1615], ["Si", 0.6667, 0.6667, 0.1615], ["Si", 0.8333, 0.0, 0.1615], ["Si", 0.6667, 0.1667, 0.1615], ["Si", 0.8333, 0.5, 0.1615], ["Si", 0.0, 0.8333, 0.1615], ["Si", 0.0, 0.3333, 0.1615], ["C", 1.0, 0.5, 0.1749], ["C", 0.1667, 0.8333, 0.1749], ["C", 0.0, 0.0, 0.1749], ["C", 0.1667, 0.3333, 0.1749], ["C", 0.3333, 0.6667, 0.1749], ["C", 0.3333, 0.1667, 0.1749], ["C", 0.5, 0.5, 0.1749], ["C", 0.6667, 0.8333, 0.1749], ["C", 0.5, 1.0, 0.1749], ["C", 0.6667, 0.3333, 0.1749], ["C", 0.8333, 0.6667, 0.1749], ["C", 0.8333, 0.1667, 0.1749], ["Si", 1.0, 0.5, 0.2154], ["Si", 0.1667, 0.8333, 0.2154], ["Si", 0.0, 0.0, 0.2154], ["Si", 0.1667, 0.3333, 0.2154], ["Si", 0.3333, 0.6667, 0.2154], ["Si", 0.3333, 0.1667, 0.2154], ["Si", 0.5, 0.5, 0.2154], ["Si", 0.6667, 0.8333, 0.2154], ["Si", 0.5, 1.0, 0.2154], ["Si", 0.6667, 0.3333, 0.2154], ["Si", 0.8333, 0.6667, 0.2154], ["Si", 0.8333, 0.1667, 0.2154], ["C", 0.1667, 0.6667, 0.2288], ["C", 0.3333, 0.0, 0.2288], ["C", 0.1667, 0.1667, 0.2288], ["C", 0.3333, 0.5, 0.2288], ["C", 0.5, 0.8333, 0.2288], ["C", 0.5, 0.3333, 0.2288], ["C", 0.6667, 0.6667, 0.2288], ["C", 0.8333, 0.0, 0.2288], ["C", 0.6667, 0.1667, 0.2288], ["C", 0.8333, 0.5, 0.2288], ["C", 0.0, 0.8333, 0.2288], ["C", 0.0, 0.3333, 0.2288], ["H", 0.1667, 0.6667, 0.2517], ["H", 0.3333, 0.0, 0.2517], ["H", 0.1667, 0.1667, 0.2517], ["H", 0.3333, 0.5, 0.2517], ["H", 0.5, 0.8333, 0.2517], ["H", 0.5, 0.3333, 0.2517], ["H", 0.6667, 0.6667, 0.2517], ["H", 0.8333, 0.0, 0.2517], ["H", 0.6667, 0.1667, 0.2517], ["H", 0.8333, 0.5, 0.2517], ["H", 0.0, 0.8333, 0.2517], ["H", 0.0, 0.3333, 0.2517], ["O", 0.9733, 0.2012, 0.7186], ["Mg", 0.4916, 0.6587, 0.9406], ["O", 0.9771, 0.7753, 0.6827], ["Ga", 0.8431, 0.6498, 0.7748], ["Ga", 0.5702, 0.2826, 0.7437], ["O", 0.6409, 0.8341, 0.9635], ["O", 0.6312, 0.2653, 0.7795], ["O", 0.2954, 0.9839, 0.6697], ["O", 0.6767, 0.1104, 0.8238], ["N", 0.1648, 0.8175, 0.961], ["Mg", 0.9851, 0.1553, 0.9412], ["Ga", 0.9938, 0.6504, 0.6459], ["O", 0.8471, 0.6665, 0.6223], ["O", 0.9513, 0.5568, 0.8253], ["Ga", 0.471, 0.9514, 0.7314], ["Ga", 0.1844, 0.0246, 0.6431], ["Ga", 0.8137, 0.8055, 0.9241], ["N", 0.7333, 0.2136, 0.6755], ["Ga", 0.8275, 0.045, 0.7366], ["O", 0.2934, 0.8125, 0.8246], ["O", 0.1555, 0.3167, 0.9663], ["O", 0.1796, 0.1568, 0.6711], ["O", 0.2981, 0.0425, 0.9146], ["O", 0.8364, 0.1599, 0.6203], ["Ga", 0.6543, 0.1057, 0.7855], ["Ga", 0.4945, 0.4946, 0.8927], ["Ga", 0.2949, 0.3759, 0.8358], ["N", 0.1199, 0.562, 0.8688], ["O", 0.1604, 0.8494, 0.6215], ["O", 0.1062, 0.3443, 0.8211], ["Ga", 0.2456, 0.6033, 0.7306], ["Ga", 0.0264, 0.9167, 0.7492], ["Mg", 0.323, 0.1553, 0.7035], ["O", 0.1881, 0.3501, 0.621], ["Ga", 0.4595, 0.5044, 0.6983], ["Ga", 0.1773, 0.4652, 0.9439], ["O", 0.1059, 0.8787, 0.8445], ["Ga", 0.6545, 0.5081, 0.9459], ["O", 0.5149, 0.5145, 0.622], ["O", 0.1748, 0.9731, 0.7235], ["O", 0.035, 0.3444, 0.6686], ["Ga", 0.8307, 0.8262, 0.6897], ["Mg", 0.3456, 0.3411, 0.6458], ["O", 0.4783, 0.9899, 0.6209], ["Ga", 0.5147, 0.6938, 0.6484], ["O", 0.7296, 0.4013, 0.7225], ["O", 0.9189, 0.0408, 0.8313], ["Ga", 0.1735, 0.4946, 0.6452], ["N", 0.0074, 0.4958, 0.6242], ["O", 0.9988, 0.8327, 0.9181], ["O", 0.3243, 0.1468, 0.965], ["O", 0.2593, 0.2251, 0.8602], ["O", 0.3926, 0.2691, 0.7442], ["O", 0.0572, 0.5346, 0.719], ["O", 0.8245, 0.9825, 0.9202], ["Ga", 0.643, 0.2211, 0.8514], ["O", 0.4896, 0.3284, 0.9047], ["Mg", 0.4872, 0.1748, 0.9371], ["N", 0.3944, 0.555, 0.7296], ["Ga", 0.349, 0.8585, 0.6471], ["Ga", 0.3837, 0.7785, 0.7936], ["O", 0.3252, 0.1729, 0.6208], ["Ga", 0.2811, 0.2048, 0.7766], ["N", 0.3753, 0.378, 0.7995], ["Ga", 0.5297, 0.3353, 0.8039], ["O", 0.6145, 0.3675, 0.8402], ["O", 0.3425, 0.6755, 0.622], ["N", 0.6614, 0.34, 0.9608], ["Ga", 0.5011, 0.9558, 0.8868], ["O", 0.3532, 0.5253, 0.6647], ["Ga", 0.8367, 0.3311, 0.6435], ["N", 0.8249, 0.1727, 0.9629], ["O", 0.0134, 0.4979, 0.9659], ["O", 0.4948, 0.5044, 0.9659], ["O", 0.2683, 0.6243, 0.772], ["O", 0.7626, 0.7313, 0.8443], ["Mg", 0.9045, 0.5842, 0.7099], ["O", 0.304, 0.8003, 0.7192], ["Ga", 0.6862, 0.0112, 0.9411], ["O", 0.9449, 0.7081, 0.7435], ["O", 0.6835, 0.3457, 0.6221], ["Mg", 0.9924, 0.1648, 0.7964], ["Ga", 0.8389, 0.9952, 0.6337], ["Ga", 0.3571, 0.168, 0.8833], ["Ga", 0.311, 0.9966, 0.832], ["Ga", 0.3306, 0.8252, 0.9433], ["N", 0.4503, 0.0742, 0.8632], ["N", 0.643, 0.6289, 0.9162], ["O", 0.5185, 0.7283, 0.8058], ["O", 0.4876, 0.9481, 0.7715], ["O", 0.6838, 0.533, 0.7929], ["N", 0.826, 0.6686, 0.9625], ["Ga", 0.9807, 0.6767, 0.9415], ["Ga", 0.1598, 0.9824, 0.9427], ["O", 0.614, 0.0924, 0.915], ["O", 0.0882, 0.0927, 0.7708], ["N", 0.3938, 0.7869, 0.9088], ["N", 0.8432, 0.9964, 0.6728], ["O", 0.4972, 0.1261, 0.7177], ["Ga", 0.1775, 0.8383, 0.6971], ["Ga", 0.5825, 0.7297, 0.8423], ["O", 0.8196, 0.1127, 0.7725], ["O", 0.0077, 0.0014, 0.6204], ["O", 0.6472, 0.975, 0.7197], ["O", 0.653, 0.6739, 0.6747], ["Ga", 0.9598, 0.4199, 0.8922], ["Ga", 0.8363, 0.3461, 0.9478], ["Ga", 0.7902, 0.0741, 0.8508], ["O", 0.6273, 0.9053, 0.8643], ["O", 0.4849, 0.983, 0.9641], ["Ga", 0.0015, 0.4153, 0.8376], ["O", 0.5054, 0.8511, 0.6663], ["O", 0.0209, 0.013, 0.9638], ["O", 0.1759, 0.7017, 0.6651], ["Ga", 0.6275, 0.2992, 0.6878], ["O", 0.3609, 0.1184, 0.8022], ["O", 0.8873, 0.4994, 0.9187], ["Ga", 0.023, 0.1743, 0.6818], ["Ga", 0.9381, 0.8796, 0.8293], ["Mg", 0.9275, 0.3463, 0.7036], ["O", 0.6703, 0.8318, 0.6205], ["Mg", 0.4148, 0.5512, 0.773], ["Ga", 0.1145, 0.7055, 0.8437], ["Mg", 0.7678, 0.5593, 0.832], ["O", 0.3199, 0.5046, 0.9167], ["O", 0.9448, 0.8274, 0.7918], ["O", 0.8593, 0.8924, 0.7291], ["N", 0.8426, 0.2762, 0.8636], ["Ga", 0.3063, 0.6131, 0.8853], ["Mg", 0.6749, 0.516, 0.6473], ["N", 0.4227, 0.5566, 0.8609], ["Ga", 0.6698, 0.0171, 0.68], ["N", 0.4913, 0.3584, 0.6799], ["O", 0.8397, 0.4993, 0.6689], ["O", 0.3196, 0.6522, 0.9647], ["O", 0.0185, 0.3407, 0.9207]]}, "definitions": "The barrier for holes is the channel's valence edge less the insulator's, and that for electrons is the insulator's conduction edge less the channel's. By our own rule, the glass's valence edge passes over one filled level for every 20 anions, which in oxides usually puts it 0.2 to 0.7 eV under the highest, and with nitrogen can put it further. Its conduction edge passes over up to as many empty levels that are spread over fewer than ten atoms.", "run_times": ["r²SCAN and HSE06 on the channel's crystal (8 atoms): 8 s on 16 vCPUs (Intel Xeon).", "melt, quench and vibrations of the glass with PET-MAD, 6 runs (125 atoms): 1,481 to 2,695 s each on 4 vCPUs (AMD EPYC, Intel Xeon).", "r²SCAN relaxation of the glass in the DFT code, 6 runs (125 atoms): 164 to 1,038 s each on 16 vCPUs (AMD EPYC, Intel Xeon).", "levels of the glass in the DFT code, once with HSE06 and twice with dielectric-dependent PBE0, 6 runs (125 atoms): 477 to 850 s each on 16 vCPUs (AMD EPYC, Intel Xeon).", "melt and quench of the insulator on the channel with PET-MAD, 10 runs (304 atoms): 759 to 2,053 s each on 16 vCPUs (AMD EPYC, Intel Xeon).", "r²SCAN relaxation of the stack in the DFT code, 10 runs (400 atoms): 301 to 910 s each on 16 vCPUs (AMD EPYC, Intel Xeon)."]}